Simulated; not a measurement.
{"formula": "HfMnAs", "space_group": "Pnma", "property": "orbital make-up of the electronic states", "method": {"name": "r²SCAN, with Löwdin's projections of the states", "program": "our DFT code", "known_error": "In our tests on 61 crystals, our DFT code and VASP agreed within 0.05 eV on a centre and 1 point on a share nine times in ten, but another choice of orbitals often changes a share by 10 to 60% of itself, and typically moves a centre by 0.1 eV, or by 0.3 for an early metal's d and 0.7 for a metal's p."}, "notes": ["Our DFT code projects the states on free atoms' orbitals, made orthogonal by Löwdin's method, and our own script averages over energy, so counts and shares are approximate.", "A shell's centre is the mean energy of the middle 80% of its filled states, over all its element's atoms, and its marks are the means around their 10% and 90% points. Its count includes its share of the bonds, so a formally empty shell has one too.", "Energies are from the Fermi level, and states are counted down to −12 eV, or −17 for Hf 5d, As 4s and As 4p. A shell may have gaps between its marks, so its centre is a mean and needn't be a level. Weight in a distant band can pull a mark far out, and the centre too.", "Densities of states are of both spins, and are converged to about 5%, except beside narrow peaks and in dips. Those at the Fermi level are averaged over about 0.1 eV, so beside a steep edge they take in its tail.", "The rest of the states lies in shells that aren't named, such as most elements' outer s, or in no orbital, as between the atoms. Most metals' empty p shells aren't projected on, so their neighbours' counts and shares take in part of that weight.", "These states are calculated without spin–orbit coupling, which would split Hf 5d.", "The remaining notes are on the crystal's structure and ground state.", "r²SCAN can give a metal moments that are too large, or that the real one lacks, and can choose the wrong order."], "structure": {"cell": {"a": 6.587, "b": 3.699, "c": 7.849}, "sites": [["Hf", "4c", 0.039, 0.25, 0.1697], ["Mn", "4c", 0.1365, 0.25, 0.5603], ["As", "4c", 0.2613, 0.25, 0.8668]], "relaxed_in": "r²SCAN", "starting_structure": "a calculated one, made by putting other elements into a structure from the Materials Project or the Crystallography Open Database and relaxing it with the learned potential PET-OMat"}, "values": {"filled_shells": {"Hf 5d": {"electrons_per_atom": 3.3, "centre_eV": -2.98, "lower_mark_eV": -8.3, "upper_mark_eV": -0.6}, "Mn 3d": {"electrons_per_atom": 5.8, "centre_eV": -2.39, "lower_mark_eV": -4.6, "upper_mark_eV": -0.7}, "As 4s": {"electrons_per_atom": 1.5, "centre_eV": -12.77, "lower_mark_eV": -13.5, "upper_mark_eV": -10.2}, "As 4p": {"electrons_per_atom": 3.8, "centre_eV": -5.0, "lower_mark_eV": -6.8, "upper_mark_eV": -2.6}}, "states_at_the_fermi_level_per_eV_per_atom": 0.56, "mean_states_per_eV_per_atom_in_ranges_from_the_fermi_level": {"−1.5 to 0 eV": 0.6, "−0.3 to 0 eV": 0.39, "0 to 0.3 eV": 0.56, "0 to 1.5 eV": 0.53}, "shares_at_the_fermi_level_percent": {"Hf 5d": 46, "Mn 3d": 42, "As 4p": 5, "As 4s": 1, "the rest": 7}, "states_at_the_fermi_level_per_eV_per_atom_of_its_element": {"Hf 5d": 0.77, "Mn 3d": 0.71, "As 4s": 0.009, "As 4p": 0.077}}, "ground_state": {"method": "r²SCAN", "program": "our DFT code", "energy_above_hull_meV_per_atom": 5, "magnetic_order": "antiferromagnetic"}, "notes_on_the_results": {"notes": ["Within 1.5 eV of the Fermi level the density of states, per eV and atom and averaged over about 0.1 eV, is highest (0.85) at +1.40 eV. Within 1.5 eV of the Fermi level it is lowest (0.34) at −0.20 eV.", "The remaining notes are on the crystal's structure and ground state.", "Against the structure on which the magnetic orders were first compared, the lowest one's relaxation shifts atoms by up to 0.05 Å."]}, "run_times": {"this_property": ["Our DFT code, r²SCAN single point with density of states (12 atoms, 300 k-points, 1,620-point k-mesh for the density of states, spin-polarised): 6.2 min on 16 vCPUs (Intel Xeon)."]}}